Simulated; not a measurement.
{"defect": "B in place of Si", "passivant": "H", "place": "2.2 Å into the Si₀.₅Ge₀.₅ from interface 1, strained Si₀.₅Ge₀.₅(001) under SiO₂", "stack": "SiO₂ on strained Si₀.₅Ge₀.₅(001)", "series": ["H beside an impurity on one Si site of Si₀.₅Ge₀.₅ (at Si96) in a stack of SiO₂ on strained Si₀.₅Ge₀.₅(001), by the impurity"], "model": "The clean cell has 208 atoms and is 10.9 × 10.9 Å in the plane. It repeats 18 Å of Si₀.₅Ge₀.₅ and 12 Å of amorphous SiO₂, with no vacuum. In the plane the Si₀.₅Ge₀.₅ has r²SCAN's lattice constant of Si (a = 5.444 Å). The alloy is ordered, but its atoms that bond to the film's anions are all Si, and so are those that bear H. Its band edges are those of a 16-atom cell, which in r²SCAN lay within 0.06 eV (about 10% of the gap) of the mean of six random 64-atom ones. The film is one small, fully bonded network of about 2.2 g/cm³, which stands in for the glass. The channel's atoms with one, two and three bonds to O number 2, 5 and 2 at interface 1, and 2, 5 and 0 at interface 2. The cell has the bonds of a model of SiO₂ on Si(001). That is one of 48 networks that were annealed by switching bonds under a model of springs, with six H atoms on chosen sorts of site. The learned potential PET-MAD relaxed the lowest, and r²SCAN chose among eight for a low energy, a clean gap, a small field in the channel and a usual density. The cell was aged until 47 anneals and pushes with PET-MAD proposed nothing that r²SCAN put 0.01 eV lower. r²SCAN then relaxed its atoms and its period. A real interface has many local structures, and this is only one. The disorder of so small a cell leaves a built-in field of about 0.5 V/nm in the film, in HSE06, which shifts its levels with depth.", "method": "Plane-wave PAW DFT in our DFT code, with waves that fade out about a cutoff of 510 eV and end at 561, the one k-point (¼, ¼, ¼) and 0.01 eV of Gaussian smearing. The meta-GGA r²SCAN and the screened hybrid HSE06 each relaxed all the atoms, at a fixed lattice. The learned potential PET-MAD, which knows no charge, relaxed 54 starts of the bare defect and 78 with the passivant, and proposed their forms. Rough neutral single points, and then the relaxed states' orbitals, suggested which charges could be stable with the Fermi level between about -1.6 and 2.5 eV on HSE06's scale below. No charge past ±4 was tried, nor past ±2 in a cell that differs from the clean one only by an O atom or an added H. r²SCAN relaxed the likeliest forms, and any that were built by rule, with the charge +1, 0 or −1 when bare and +2, +1, 0, −1 or −2 with the passivant. In each charge that the bare defect or the passivated one held, it also relaxed any new form among the lowest two that another learned potential found from those forms and 32 or more distortions. For the bare and the passivated defect that search had two rounds, whose starts and forms are counted together, repeats included. The second had more and other distortions, and handed up to twice as many forms to r²SCAN. HSE06 relaxed the lowest of them, and further starts. Each charge's lowest state was then solved again with a free spin and a search for lower electronic states. A charge counts only if it stays at the defect, and its periodic images are removed by this study's own solution of Komsa and Pasquarello's model for layered dielectrics. The single points are only of the charges that HSE06 holds. So small a cell can't show a shallow level. A layer's band edges are calculated apart, in the same functional on a k-mesh, and lined up by the potential at its inner atoms. They are the bulk material's, and lack a thin layer's confinement, though a monolayer's are those of the lone sheet. A crystal's have r²SCAN's shift from spin–orbit coupling, which nothing else has, and a glass's lie in the tails of its bands. No energy has vibrations or temperature.", "known_errors": "Against 10 measured activation energies of H₂'s reaction with dangling bonds and of the H's loss, with zero-point terms, HSE06 was 0.35 eV off on average (16% of their size). That missed our marks, but beat predicting no change between like cases. The others' mean misses were: HISS 0.36 eV (17%), r²SCAN 0.39 eV (18%). At the Si and Ge of a channel, its barriers counted from H₂ in the gas were on average 0.33 eV too low (21%), and its energies to free an H atom 0.48 eV too high (18%). Some of the measured barriers count from H₂ dissolved in the oxide, which could move that first error by 0.1 eV (6%) either way. Those are all in Si, SiGe, SiC or SiO₂, and no other material's, passivant's or step's energy was checked. r²SCAN's anharmonic X–H stretches were on average 2.6% from 12 measured ones, some of them on free surfaces. That failed our check, as it did no better between like cases than predicting no change. Against 10 measured levels of dangling bonds at Si and SiC under SiO₂, HSE06 was 0.58 eV off on average (28% of the gap). That failed our check, as it did no better between like cases than predicting no change. On Si its +1/0 levels were on average 0.31 eV too low (28%), and its 0/−1 levels 0.13 eV too high (12%). On SiC those of a C adatom over a second-layer C, which may not be the measured centre, were 2.01 eV too high (62%). Against 46 measured levels of main-group defects in bulk crystals, placed in the middle of such stacks' channels, HSE06 gave a value for 43, and was 0.13 eV off on average (7% of the gap). That missed our marks, but beat predicting no change between like cases. Against 24 measured levels of transition metals placed likewise, HSE06 was 0.18 eV off on average (13% of the gap). That passed our check. Against 9 measured levels in insulators, which are less surely assigned, HSE06 gave a value for 7, and was 0.54 eV off on average (8% of the insulator's calculated gap), mostly too low. That missed our marks, but beat predicting no change between like cases. Against 36 measured valence offsets at insulators, HSE06 was 0.73 eV off on average (36% of their size), mostly too low. That missed our marks, but beat predicting no change between like cases. HSE06's isotropic hyperfine couplings were a median of 22% from 9 measured ones. That missed our marks, but beat predicting no change between like cases. This stack's HSE06 barrier for electrons from Si₀.₅Ge₀.₅ into amorphous SiO₂, as a mean over its interfaces, is 0.70 eV (23%) under one laboratory's measurement. A 4×4 k-mesh moved r²SCAN's formation energies of seven defects by up to 0.03 eV (about 1%) in a stack on Si that is 12 Å wide, and a Si vacancy's by 0.18 eV (about 5%) in one of 11 Å. The search for forms had one round unless the method says two, and it can miss a lower one, above all in a glass. After one round, a harder search put some charge over 0.1 eV lower in r²SCAN in 18 of 70 random defects, by 0.55 eV on average (19% of those formation energies) and up to 1.3. After two, a third round did so in 8 of 50 others, by 0.47 eV on average (23% of those formation energies) and up to 1.0. A state with fewer than two unpaired electrons had our DFT code's light search for lower electronic states, and its standard one lowered none of 180 such states. In 139 defects, VASP's r²SCAN levels on the same structures differed by 0.02 eV on average (0.8% of the first layer's HSE06 gap). In 73 cases drawn at random, a wider search from another seed found a passivated form over 0.1 eV lower in r²SCAN for 21, by up to 3.44 eV (74% of its binding energy). In 69 cases, VASP's r²SCAN binding energy on the same structures differed by 0.03 eV on average (0.5%).", "notes": ["In HSE06's charge 0 and −2 the passivant isn't bonded to B209, as it is in the rest. A level between the two sorts moves the passivant, which may have a barrier.", "The lone interstitial: In HSE06's charge +1 it brings the new bonds Si55–H209 and Ge61–H209. In HSE06's charge −1 it brings the new bond Si55–H209.", "Bare: None of the other charges that were tried gave HSE06 a deep level in that range. This cell can't show a shallow level.", "With the passivant: At a level outside the gap of Si₀.₅Ge₀.₅, one of the two charges would in time give its carrier to those bands. It stays at the defect here, since this thin cell's gap is wider or its own atoms hold it."], "conventions": "Edges, levels and orbitals count from each functional's own valence edge of Si₀.₅Ge₀.₅, where that layer comes nearest to the bare defect, though a lone interstitial inside that layer counts from the edge at its own place. A built-in field makes that edge vary with depth, which moves any energy that changes the charge. A binding energy is what it takes to remove the passivant, and a reaction energy is negative where passivation gives energy off. An energy at an edge or at mid-gap has the Fermi level there in Si₀.₅Ge₀.₅, and each defect in its lowest held charge. Atoms keep their numbers in the clean stack, added ones follow those, and z runs across the layers. Each near atom is at its periodic image nearest the defect, so a bond may cross the cell's edge. An IAO charge is an atom's charge in our DFT code's intrinsic atomic orbitals.", "band_edges_eV": {"HSE06": {"Si₀.₅Ge₀.₅": {"valence": 0.0, "conduction": 0.74}, "amorphous SiO₂": {"valence": -3.99, "conduction": 3.49}}, "HISS": {"Si₀.₅Ge₀.₅": {"valence": 0.0, "conduction": 0.98}, "amorphous SiO₂": {"valence": -4.53, "conduction": 4.02}}, "TASK": {"Si₀.₅Ge₀.₅": {"valence": 0.0, "conduction": 0.72}, "amorphous SiO₂": {"valence": -3.8, "conduction": 4.7}}, "r²SCAN": {"Si₀.₅Ge₀.₅": {"valence": 0.0, "conduction": 0.42}, "amorphous SiO₂": {"valence": -3.37, "conduction": 2.99}}, "G₀W₀ from HSE06, in the bulk crystal, on HSE06's scale, with no like correction to the defect's levels": {"known_error": "G₀W₀'s edges aren't shown to be better than the hybrids'. It has no vertex terms or vibrations, its gap of Si is 1.41 eV, or 26% over the 1.12 measured at room temperature, and a start from r²SCAN made seven crystals' gaps 6 to 15% narrower.", "Si₀.₅Ge₀.₅": {"valence": -0.55, "conduction": 0.43}}}, "binding_energy_eV": {"against a free H atom": {"with both in charge −1": {"HSE06": 1.15, "HISS": 1.19, "r²SCAN": 1.32}, "at the valence edge": {"HSE06": 1.97, "HISS": 2.19, "r²SCAN": 1.86}, "at mid-gap": {"HSE06": 1.6, "HISS": 1.7, "r²SCAN": 1.65}, "at the conduction edge": {"HSE06": 1.23, "HISS": 1.2, "r²SCAN": 1.44}}, "against interstitial H, as found at one place 8.4 Å into the Si₀.₅Ge₀.₅": {"at the valence edge, where HSE06 gives that the charge +1": {"HSE06": 1.03, "r²SCAN": 1.01}, "at mid-gap, where HSE06 gives that the charge −1": {"HSE06": 0.77, "r²SCAN": 0.68}, "at the conduction edge, where HSE06 gives that the charge −1": {"HSE06": 0.03, "r²SCAN": 0.26}}}, "reaction_energy_at_mid-gap_eV": {"exchanging atoms with H₂ molecules": {"HSE06": 0.66, "HISS": 0.57, "r²SCAN": 0.69}}, "effect on the gap of Si₀.₅Ge₀.₅": {"bare, it has the charge −1 across the gap, as a fixed charge or an ionised acceptor; with the passivant, it is neutral across the gap": ["HSE06", "HISS", "TASK", "r²SCAN"]}, "lowest_held_charges_as_the_Fermi_level_rises_through_that_gap": {"bare": {"HSE06": ["−1"], "HISS": ["−1"], "TASK": ["−1"], "r²SCAN": ["−1"]}, "passivated": {"HSE06": ["0"], "HISS": ["0"], "TASK": ["0"], "r²SCAN": ["0"]}}, "charge_transition_levels_eV": {"bare": "No deep level was found.", "passivated": {"0/−1": {"HSE06": 0.82, "HISS": 1.0, "TASK": 0.79, "r²SCAN": 0.54}, "−1/−2": {"HSE06": 0.97, "HISS": 1.39, "TASK": 0.9, "r²SCAN": 0.82}}}, "agreement_of_the_functionals": {"spread_of_the_binding_energy_at_mid-gap": "0.10 eV, or 6% of HSE06's binding energy", "all_give_the_reaction_with_the_elements_one_sign": true}, "bare_at_mid-gap_in_HSE06": [{"charge": "−1", "net_spin_moment_mu_B": 0, "atoms": [{"atom": "B209", "bonds_angstrom": {"Si104": 1.985, "Si87": 2.056, "Ge88": 2.141, "Ge103": 2.142}, "bond_angles_degrees": [101.4, 106.4, 109.8, 111.1, 113.5, 114.2], "iao_charge": -0.83}], "new_bonds_angstrom": {"Si87–B209": 2.06, "Ge88–B209": 2.14, "Ge103–B209": 2.14, "Si104–B209": 1.98}, "largest_move_of_a_host_atom_angstrom": {"within 5 Å": 0.3, "beyond": 0.13}, "included_correction_for_periodic_images_eV": 0.03}], "passivated_in_HSE06": [{"charge": "0", "net_spin_moment_mu_B": 0, "atoms": [{"atom": "B209", "bonds_angstrom": {"Si104": 1.937, "Si87": 2.06, "Ge88": 2.144, "Ge103": 2.172}, "bond_angles_degrees": [93.4, 107.4, 110.2, 112.7, 115.4, 116.7], "iao_charge": -0.84}, {"atom": "H210", "bonds_angstrom": {"Si89": 1.568, "Si104": 1.622}, "bond_angles_degrees": [145.3], "iao_charge": -0.19}, {"atom": "Si89", "bonds_angstrom": {"H210": 1.568, "O107": 1.602, "Si83": 2.274, "Ge86": 2.335}, "bond_angles_degrees": [98.0, 99.2, 110.6, 111.0, 113.7, 121.4], "iao_charge": 0.79, "iao_charge_in_the_clean_stack": 0.49}, {"atom": "Si104", "bonds_angstrom": {"O196": 1.622, "H210": 1.622, "O144": 1.626, "B209": 1.937}, "bond_angles_degrees": [95.2, 100.9, 105.1, 107.9, 120.2, 122.2], "iao_charge": 1.4, "iao_charge_in_the_clean_stack": 1.02}], "new_bonds_angstrom": {"Si87–B209": 2.06, "Ge88–B209": 2.14, "Si89–H210": 1.57, "Ge103–B209": 2.17, "Si104–B209": 1.94, "Si104–H210": 1.62}, "broken_bonds_angstrom": {"Si89–Si104": 3.05}, "largest_move_of_a_host_atom_angstrom": {"within 5 Å": 0.5, "beyond": 0.11}, "included_correction_for_periodic_images_eV": 0.0, "near_atoms_angstrom": {"Si104": [-0.24, 0.41, 1.04], "H210": [1.11, 0.79, 0.22], "B209": [-1.11, -0.79, -0.22], "O196": [0.53, -0.2, 2.33], "Ge88": [0.17, -2.06, -1.37], "O144": [-0.9, 1.83, 1.46], "Si89": [1.78, 1.81, -0.75], "Si87": [-2.26, 0.37, -1.47], "Ge103": [-2.27, -1.78, 1.32], "Ge75": [1.6, -0.93, -3.04], "Si131": [1.3, -1.41, 3.1], "Ge86": [0.26, 3.17, -1.88], "Si83": [3.17, 0.4, -1.87], "O107": [2.6, 2.65, 0.34], "O190": [2.67, -1.79, 2.36], "Ge93": [-3.69, 1.82, -0.16], "O197": [1.9, 3.15, 2.76], "Si97": [2.36, 3.87, 1.4], "Ge95": [-3.49, -3.31, -0.19]}}, {"charge": "−1", "net_spin_moment_mu_B": 1, "atoms": [{"atom": "B209", "bonds_angstrom": {"H210": 1.242, "Si104": 1.944, "Si87": 2.019, "Ge103": 2.073}, "bond_angles_degrees": [99.7, 104.2, 109.6, 111.3, 112.2, 117.9], "iao_charge": -0.86}, {"atom": "H210", "bonds_angstrom": {"B209": 1.242}, "iao_charge": 0.04}, {"atom": "Ge88", "bonds_angstrom": {"Si80": 2.347, "Ge91": 2.402, "Ge75": 2.402}, "bond_angles_degrees": [108.2, 112.4, 114.5], "iao_charge": 0.0, "iao_charge_in_the_clean_stack": -0.03}], "new_bonds_angstrom": {"Si87–B209": 2.02, "Ge103–B209": 2.07, "Si104–B209": 1.94, "B209–H210": 1.24}, "largest_move_of_a_host_atom_angstrom": {"within 5 Å": 0.28, "beyond": 0.13}, "hirshfeld_spins": {"Ge88": 0.34, "B209": 0.11, "Si80": 0.07}, "hyperfine_couplings_MHz": [{"atom": "Ge88", "isotope": "Ge-73", "isotropic": -202.2, "principal_values": [-240.4, -183.5, -182.9]}, {"atom": "B209", "isotope": "B-11", "isotropic": 77.7, "principal_values": [68.2, 68.5, 96.4]}, {"atom": "H210", "isotope": "H-1", "isotropic": 5.6, "principal_values": [-12.1, -9.8, 38.7]}, {"atom": "Si70", "isotope": "Si-29", "isotropic": -30.5, "principal_values": [-35.9, -28.8, -26.7]}], "localised_orbitals": [{"eV": 0.57, "spin": "up", "filling": 1.0, "share_on_the_near_atoms": 0.67, "largest_shares": {"Ge88": 0.26, "H210": 0.1, "B209": 0.09, "Si80": 0.06}}], "included_correction_for_periodic_images_eV": 0.03}, {"charge": "−2", "net_spin_moment_mu_B": 0, "atoms": [{"atom": "B209", "bonds_angstrom": {"Si104": 1.991, "Si87": 2.053, "Ge103": 2.115, "Ge88": 2.149}, "bond_angles_degrees": [103.6, 104.3, 108.2, 111.9, 112.6, 115.6], "iao_charge": -0.82}, {"atom": "H210", "bonds_angstrom": {"Si89": 1.69}, "iao_charge": -0.23}], "new_bonds_angstrom": {"Si87–B209": 2.05, "Ge88–B209": 2.15, "Si89–H210": 1.69, "Ge103–B209": 2.11, "Si104–B209": 1.99}, "largest_move_of_a_host_atom_angstrom": {"within 5 Å": 0.33, "beyond": 0.2}, "localised_orbitals": [{"eV": -0.2, "spin": "both", "filling": 1.0, "share_on_the_near_atoms": 0.59, "largest_shares": {"H210": 0.2, "Ge86": 0.08, "Si89": 0.06, "Si83": 0.05}}], "included_correction_for_periodic_images_eV": 0.12}], "hydrogen's_vibrations_in_r²SCAN": {"charge": "0", "harmonic_modes_of_its_H_with_all_other_atoms_held_per_cm": [689, 868, 2038], "their_zero_point_energy_eV": {"H": 0.223, "D": 0.158}}, "higher_forms_with_the_passivant": {"charge 0": {"HSE06": [{"eV_higher": 0.03, "net_spin_moment_mu_B": 0, "new_bonds_angstrom": {"Si87–B209": 2.04, "Ge88–H210": 1.76, "Ge103–B209": 2.11, "Si104–B209": 1.98, "B209–H210": 1.3}}], "r²SCAN": [{"eV_higher": 0.14, "net_spin_moment_mu_B": 0, "new_bonds_angstrom": {"Si87–H210": 1.66, "Ge88–B209": 2.14, "Ge103–B209": 2.13, "Si104–B209": 2.0, "B209–H210": 1.3}}, {"eV_higher": 0.2, "net_spin_moment_mu_B": 0, "new_bonds_angstrom": {"Si87–B209": 2.08, "Ge88–B209": 2.14, "Ge103–B209": 2.13, "Si104–H210": 1.62, "B209–H210": 1.27}}, {"eV_higher": 0.42, "net_spin_moment_mu_B": 0, "new_bonds_angstrom": {"Si87–B209": 2.07, "Ge88–B209": 2.15, "Ge103–B209": 2.15, "Si104–B209": 1.96, "O144–H210": 0.98}}, {"eV_higher": 0.7, "net_spin_moment_mu_B": 0, "new_bonds_angstrom": {"Si83–H210": 1.62, "Si87–B209": 2.06, "Ge88–B209": 2.15, "Si89–H210": 1.55, "Ge103–B209": 2.16, "Si104–B209": 1.98}, "broken_bonds_angstrom": {"Si83–Si89": 2.9}}, {"eV_higher": 0.84, "net_spin_moment_mu_B": 0, "new_bonds_angstrom": {"Si87–B209": 2.08, "Ge88–B209": 2.15, "Ge103–B209": 2.14, "Si104–B209": 1.95, "O196–H210": 0.97}}, {"eV_higher": 1.57, "net_spin_moment_mu_B": 0, "new_bonds_angstrom": {"Si87–Si104": 2.33, "Ge88–B209": 2.3, "Si89–H210": 1.56, "Ge103–B209": 2.12, "Si104–B209": 1.93, "Si104–H210": 1.64, "O196–B209": 1.42}, "broken_bonds_angstrom": {"Si89–Si104": 3.0, "Si104–O196": 2.8}}]}, "charge −1": {"r²SCAN": [{"eV_higher": 0.24, "net_spin_moment_mu_B": 1, "new_bonds_angstrom": {"Si87–B209": 2.0, "Ge88–B209": 2.08, "Si104–B209": 1.98, "B209–H210": 1.25}}, {"eV_higher": 0.31, "net_spin_moment_mu_B": 1, "new_bonds_angstrom": {"Si87–H210": 1.82, "Ge88–B209": 2.1, "Ge103–B209": 2.09, "Si104–B209": 1.97, "B209–H210": 1.27}}]}, "charge −2": {"r²SCAN": [{"eV_higher": 0.19, "net_spin_moment_mu_B": 0, "new_bonds_angstrom": {"Si87–B209": 2.06, "Si87–H210": 1.59, "Ge88–B209": 2.13, "Ge103–B209": 2.12, "Si104–B209": 1.99}}]}}, "charges_tried_and_not_held_with_the_passivant": {"r²SCAN": {"+2": "a hole lay in the stack's own filled states, wholly or in part", "+1": "a hole lay in the stack's own filled states, wholly or in part"}}, "run_times": ["r²SCAN relaxation in our DFT code, 27 runs (208 to 209 atoms): 57 to 753 s each on 16 vCPUs (AMD EPYC, AMD EPYC 9755, Intel Xeon).", "search of the defect's forms with the learned potential PET-MAD, 6 runs (208 to 209 atoms): 138 to 376 s each on 16 vCPUs (AMD EPYC, Intel Xeon).", "r²SCAN single point with a search for lower states in our DFT code, 4 runs (208 to 209 atoms): 113 to 232 s each on 16 vCPUs (AMD EPYC, AMD EPYC 9755, AMD EPYC 9R45).", "r²SCAN rough single points on the proposed forms in our DFT code, 18 runs (208 to 209 atoms): 62 to 283 s each on 16 vCPUs (AMD EPYC, AMD EPYC 9755, AMD EPYC 9R45, Intel Xeon, Intel Xeon 6975P-C, Intel Xeon Platinum 8259CL).", "r²SCAN relaxation in our DFT code, 43 runs (208 to 209 atoms): 11 to 28 s each on one H100.", "relaxations with a learned potential, and not DFT, 15 runs (208 to 209 atoms): 3 to 13 s each on one shared H100.", "r²SCAN single point with a search for lower states in our DFT code, 5 runs (208 to 209 atoms): 11 to 14 s each on one H100.", "HSE06 relaxation in our DFT code, 5 runs (208 to 209 atoms): 292 to 1,694 s each on 16 vCPUs (AMD EPYC, AMD EPYC 9755, Intel Xeon).", "HSE06 single point with a search for lower states in our DFT code (208 atoms): 31 s on one H200.", "HSE06 relaxation in our DFT code, 9 runs (208 to 209 atoms): 15 to 31 s each on one H100.", "HSE06 single point with a search for lower states in our DFT code, 4 runs (208 to 209 atoms): 34 to 37 s each on one H100.", "HISS single point with a search for lower states in our DFT code, 5 runs (208 to 209 atoms): 48 to 64 s each on one H100.", "TASK single point with a search for lower states in our DFT code, 4 runs (208 to 209 atoms): 11 to 13 s each on one H100.", "TASK single point with a search for lower states in our DFT code (208 atoms): 99 s on 16 vCPUs (AMD EPYC).", "r²SCAN displacements of hydrogen in our DFT code (209 atoms): 293 s on 16 vCPUs (AMD EPYC 9755).", "HSE06 single point with a search for lower states in our DFT code, 3 runs (209 atoms): 529 to 1,059 s each on 32 vCPUs (AMD EPYC, Intel Xeon)."]}